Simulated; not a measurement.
{"formula": "CaMgAu", "space_group": "I4/mmm", "property": "relaxed structure and formation energy", "method": {"name": "r²SCAN", "program": "our DFT code", "known_error": "On alloys and other crystals with few anions or none in our tests, it missed measured formation enthalpies by 0.05 eV per atom and volumes by 1.5% on average. Its competing phases and elements may have used any of our builds. Put on one zero, their energies agreed within 0.13 meV per atom in nine of ten, but about one magnetic run in fifty ended in another state."}, "notes": ["A learned potential took the relaxation's first steps, and DFT finished it. No distortion of lower symmetry was looked for, except any that an order of spins or orbitals brings, so the crystal may be unstable against one.", "The values with spin–orbit coupling rest on a further run, with no atom moved. All the others leave it out. In our tests on six compounds, our DFT code and VASP differed by 0.01 eV per atom on average in the coupling's effect on the formation energy.", "The hull is built from a list of measured and predicted phases of these elements, in the same method. Most of those were relaxed by a learned potential and then loosely by DFT, which in a few left the potential's cell as it was.", "In our tests the cohesive energies of 22 transition metals missed by 0.4 eV per atom on average, and a compound carries its elements' errors in proportion.", "The states at the Fermi level are averaged over about 0.1 eV.", "The formation energy is relative to fcc Ca, hcp Mg and fcc Au."], "values": {"formation_energy_eV_per_atom": -0.648, "energy_above_hull_meV_per_atom": 37, "cohesive_energy_eV_per_atom": 3.05, "band_gap_eV": 0.0, "states_at_fermi_level_per_eV_per_atom": 0.49, "unenhanced_sommerfeld_coefficient_mJ_per_K2_per_mol_of_atoms": 1.15, "density_g_per_cm3": 6.06, "volume_Å3_per_atom": 23.86, "magnetic_order": "none", "formation_energy_with_spin_orbit_eV_per_atom": -0.662, "band_gap_with_spin_orbit_eV": 0.0, "states_at_fermi_level_with_spin_orbit_per_eV_per_atom": 0.46, "dimensions_of_bonding": 3, "is_polar": false, "nearest_neighbours_Å": {"Mg–Au": 2.84, "Ca–Au": 3.15}, "neighbours": {"Ca": "5 Au (1 at 3.15 and 4 at 3.16 Å), 4 Mg at 3.49 Å and 4 Ca at 3.79 Å", "Mg": "4 Au at 2.84 Å, 4 Mg at 3.04 Å and 4 Ca at 3.49 Å [cuboctahedron]", "Au": "4 Mg at 2.84 Å and 5 Ca (1 at 3.15 and 4 at 3.16 Å)"}, "shortest_distances_of_other_pairs_Å": {"Au–Au": 3.72}, "lowest_mixture_of_other_formulas": [{"formula": "Ca2Mg3Au2", "space_group": "C2/m", "share_of_atoms": 0.778, "formation_energy_eV_per_atom": -0.577, "structure_is_from": "Alexandria"}, {"formula": "CaAu", "space_group": "P2_1/m", "share_of_atoms": 0.222, "formation_energy_eV_per_atom": -0.853, "structure_is_by_analogy": true}], "energy_above_that_mixture_meV_per_atom": -9}, "structure": {"cell": {"a": 4.298, "c": 15.502}, "sites": [["Ca", "4e", 0, 0, 0.177], ["Mg", "4c", 0, 0.5, 0], ["Au", "4e", 0, 0, 0.38]], "relaxed_in": "r²SCAN", "before_relaxation": {"source": "a calculated one from the Alexandria database", "space_group": "I4/mmm", "cell": {"a": 4.308, "c": 15.741}, "sites": [["Ca", "4e", 0, 0, 0.1775], ["Mg", "4c", 0, 0.5, 0], ["Au", "4e", 0, 0, 0.379]]}}, "notes_on_the_results": {"notes": ["The crystal lies 37 meV per atom above another structure of this formula, one from OQMD in space group Pnma. That structure has a formation energy of −0.685 eV per atom and 23.4 Å³ per atom, and is listed with 12 atoms in its primitive cell. On its own mesh of k-points, that structure's gap is zero in r²SCAN.", "No lower state came from starting with parallel spins."]}, "run_times": {"relaxation_and_ground_state": ["The learned potential PET-MAD, first guess at the structure, which DFT may not use (6 atoms): 9 s on 4 vCPUs (Intel Xeon).", "Our DFT code, r²SCAN single point, 5 runs (6 atoms): from 6 s (243 k-points, light settings) to 20 s (800 k-points) on 4 vCPUs (Intel Xeon), summing to 60 s.", "Our DFT code, r²SCAN relaxation (6 atoms, 243 k-points, 5 steps): 16 s on 4 vCPUs (Intel Xeon).", "Our DFT code, r²SCAN single point with band energies (6 atoms, 400 k-points, bands at 172 k-points): 26 s on 4 vCPUs (Intel Xeon).", "Our DFT code, r²SCAN single point with density of states (6 atoms, 147 k-points, 1,176-point k-mesh for the density of states): 19 s on 4 vCPUs (Intel Xeon).", "Our DFT code, r²SCAN+SOC single point with density of states (6 atoms, 147 k-points, 1,176-point k-mesh for the density of states): 25 s on 16 vCPUs (Intel Xeon).", "Together these used 15 vCPU-minutes."]}}